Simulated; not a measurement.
{"formula": "AlV2Te4", "space_group": "Fd-3m", "property": "electric field gradients and quadrupole couplings", "method": {"name": "r²SCAN+rVV10", "program": "dft", "known_error": "In our tests on 74 crystals, none a known magnet or with a U, 83 quadrupole couplings lay typically 10% from the measured ones, but small ones can be far off, and in four salts with nearly degenerate d orbitals Fe's Mössbauer splittings were mostly 1.6 to 3 times too large."}, "notes": ["The gradients are for atoms at rest. Vzz is the tensor's principal value of largest size. A coupling is the size of eQVzz/h, for the isotope's tabulated quadrupole moment Q (Stone, IAEA, INDC(NDS)-0833, 2021).", "Spin–orbit coupling is left out, which can move the gradients at and beside Te. In our tests it moved some heavy elements' by next to nothing, and Bi's in Bi₂Se₃ by over half.", "The gradients are those of the magnetic state, whose order, uneven filling of the orbitals or slight distortion can give a site a gradient or an asymmetry that the structure's symmetry forbids. Where it makes a site's atoms differ, the largest is given. An NQR line leaves out the hyperfine field of that order, which would split it.", "The remaining notes are on the crystal's structure and ground state.", "r²SCAN+rVV10 can give a metal moments that are too large, or that the real one lacks, and can choose the wrong order."], "caution": "Some of these results are doubtful; see the notes after them.", "structure": {"origin_choice": 2, "cell": {"a": 11.474}, "sites": [["Al", "8a", 0.125, 0.125, 0.125], ["V", "16d", 0.5, 0.5, 0.5], ["Te", "32e", 0.2573, 0.2573, 0.2573]], "relaxed_in": "r²SCAN+rVV10", "starting_structure": "a calculated one from the Alexandria database"}, "values": {"sites": {"Al": {"Vzz_1e21_V_per_m2": 0.0}, "V": {"Vzz_1e21_V_per_m2": -0.34, "asymmetry": 0.0, "Vzz_axis": "along ⟨111⟩", "isotope": "51V", "quadrupole_coupling_size_MHz": 0.432, "highest_NQR_line_MHz": 0.093}, "Te": {"Vzz_1e21_V_per_m2": 20.8, "asymmetry": 0.0}}}, "ground_state": {"method": "r²SCAN+rVV10", "program": "dft", "energy_above_hull_meV_per_atom": 26, "magnetic_order": "ferromagnetic"}, "notes_on_the_results": {"notes": ["Among the atoms of V, Vzz lies along 4 different directions.", "By Löwdin's projections, V's d orbitals hold 3.82 electrons, and dxy + dx²−y² − (dxz + dyz)/2 − dz² is −0.10, with z along the axis of Vzz. These counts move charge from anions to cations, so they compare only between sites with like neighbours, and to about 0.03 electron. A positive imbalance makes Vzz more positive, but uneven p orbitals, which aren't counted, often outweigh it.", "At Te, a coarser mesh of k-points may change the gradient by up to a quarter, or by 0.04 × 10²¹ V/m² where it is small.", "The remaining notes are on the crystal's structure and ground state.", "The V ions lie on a symmetry axis and, by a rough count from the net moment, may have their d level partly filled, and no run started from a Jahn–Teller distortion that alternates from ion to ion. So r²SCAN+rVV10 could have missed a gap that needs such a distortion, or an order of the orbitals or charges.", "Spin–orbit coupling takes the ground state's density of states at the Fermi level from 0.29 to 0.02 per eV per atom."]}, "run_times": {"this_property": ["r²SCAN+rVV10 single point with electric field gradients, 2 runs (14 atoms, spin-polarised): 20 s (8×8×8 k-mesh) and 25 s (6×6×6 k-mesh) on 16 vCPUs.", "r²SCAN+rVV10 single point (14 atoms, 6×6×6 k-mesh, spin-polarised): 24 s on 16 vCPUs (AMD EPYC).", "Together these used 18 vCPU-minutes."]}}